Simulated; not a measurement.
{"formula": "LaV2Al20", "space_group": "Fd-3m", "property": "relaxed structure and ground state", "method": {"name": "r²SCANh", "program": "dft", "in_general": "The crystal is relaxed with density functional theory in a plane-wave PAW code, using r²SCANh, a hybrid of r²SCAN with a tenth of exact exchange, with spin. DFT starts from a learned potential's guess (PET-MAD or PET-OMat) where that lies near the starting structure, and from the starting structure too where the guess goes far. A few collinear magnetic orders are tried wherever a moment survives, and the relaxation keeps the starting symmetry unless such an order lowers it. All this is at 0 K, for perfectly ordered crystals, without zero-point energy, spin–orbit coupling, a Hubbard U or long-range dispersion forces. Here r²SCAN relaxes each crystal first and searches its magnetic orders. r²SCANh then relaxes it again on a coarser k-mesh, and its energy is corrected to the usual mesh by the change that r²SCAN shows between the two. That leaves an error of about 2 meV per atom in an insulator, and up to 20 in a metal. Where both functionals give a crystal no moments and a gap of over 0.15 eV, and r²SCAN shows that the coarser mesh displaces its structure, that is corrected in the same way."}, "notes": ["r²SCANh began from r²SCAN's result, and ran on a coarser k-mesh. Its energy is corrected to the usual mesh by the change that r²SCAN shows between the two, which in a metal leaves it uncertain by 5 to 20 meV per atom."], "structure": {"origin_choice": 2, "cell": {"a": 14.466}, "sites": [["La", "8a", 0.125, 0.125, 0.125], ["V", "16d", 0.5, 0.5, 0.5], ["Al", "16c", 0, 0, 0], ["Al", "48f", 0.4879, 0.125, 0.125], ["Al", "96g", 0.0583, 0.0583, 0.3268]], "relaxed_in": "r²SCANh", "starting_structure": "a measured one from the Crystallography Open Database", "before_relaxation": {"space_group": "Fd-3m", "origin_choice": 2, "cell": {"a": 14.623}, "sites": [["La", "8a", 0.125, 0.125, 0.125], ["V", "16d", 0.5, 0.5, 0.5], ["Al", "16c", 0, 0, 0], ["Al", "48f", 0.4871, 0.125, 0.125], ["Al", "96g", 0.0586, 0.0586, 0.3264]]}}, "values": {"volume_Å3_per_atom": 16.45, "density_g_per_cm3": 3.43, "band_gap_eV": 0.0, "magnetic_order": "ferromagnetic", "net_spin_moment_μB_per_formula_unit": 0.35, "largest_atomic_spin_moment_μB": 0.06}, "measured": ["Measured at 293 K: a = 14.623 Å (Kangas et al., Journal of Solid State Chemistry, 2012; COD 1562867). The relaxed volume is 3.2% smaller. In the measured cell, the relaxed fractional coordinates put every atom within 0.02 Å of its measured place."], "notes_on_the_results": {"notes": ["Relaxed LaV₂Al₂₀: space group Fd-3m, 46 atoms in the primitive cell, 16.45 Å³ per atom, 3.43 g/cm³", "Neighbours: La has 16 Al (4 at 3.13 and 12 at 3.22 Å). V has 12 Al (6 at 2.56 and 6 at 2.77 Å) [icosahedron]. Al1 has 12 Al at 3.10 Å and 2 La at 3.13 Å. Al2 has 2 V at 2.56 Å and 10 Al (2 at 2.70, 4 at 2.80 and 4 at 2.82 Å). Al3 has 10 Al at 2.70 to 3.10 Å, 1 V at 2.77 Å and 1 La at 3.22 Å.", "Formation energy: −0.241 eV per atom, from double hcp La (space group P6_3/mmc), bcc V (space group Im-3m) and fcc Al (space group Fm-3m).", "Magnetism: ferromagnetic, with a net moment of 0.35 μB per formula unit (μ₀M = 0.011 T). The moments within atomic spheres, whose radii are about 0.4 of each atom's shortest bond and so grow with it, are V 0.06, Al1 0.04 μB. r²SCAN gives smaller moments or none. These came from a start with parallel high spins in r²SCANh. Opposed spins of that size weren't tried, so they may lie lower.", "r²SCAN had relaxed the crystal to 16.53 Å³ per atom.", "Band gap (r²SCANh): none, so it is a metal."]}, "run_times": {"this_calculation": ["The learned potential PET-OMat, first guess at the structure, which DFT may not use (46 atoms): 14 s on 4 vCPUs (AMD EPYC).", "r²SCAN single point, 4 runs (46 atoms, 16 k-points): from 9 s to 30 s (spin-polarised) on 4 vCPUs (AMD EPYC), summing to 73 s.", "r²SCAN single point, 4 runs (46 atoms, 5×5×5 k-mesh): from 7 s to 32 s (spin-polarised) on 16 vCPUs, summing to 78 s.", "r²SCAN relaxation (46 atoms, 4×4×4 k-mesh, 4 steps): 12 s on 16 vCPUs (AMD EPYC).", "r²SCANh single point, 3 runs (46 atoms, 16 k-points): from 2.7 min to 13 min (spin-polarised) on 16 vCPUs, summing to 22 min.", "r²SCANh relaxation, 2 runs (46 atoms, 16 k-points, 4 steps): 4.6 min and 12 min (spin-polarised) on 16 vCPUs (AMD EPYC).", "Together these used 11 vCPU-hours."]}}